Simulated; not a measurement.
{"formula": "Cs3MnH5", "space_group": "I4/mcm", "property": "Raman spectrum", "method": {"name": "harmonic modes at Γ, from force constants by displacements in r²SCAN, and Raman tensors by perturbation theory in PBEsol, with Placzek's formula for a powder's areas at 532 nm and 300 K, off resonance", "program": "The DFT code, with our own scripts for the modes, their symmetries and their areas", "known_error": "In our tests on 11 magnets with a gap, ten of them with a U, half of 62 measured Raman lines were met within 1.2%, and nine in ten within 3.8%."}, "notes": ["Strongest means of largest area. Widths aren't calculated, and a narrow line may stand taller.", "At third order the DFT code takes a magnet only in a GGA without a U, whose gap is usually far too narrow, and the response may then be several times too large. So the lines' areas, the permittivity and any longitudinal frequency are unsettled, and nothing that rests on them counts as a value.", "Only a few kinds of bond are examined in naming a mode's motion, so it may also stretch others.", "Scattering by magnons is left out.", "The remaining notes are on the crystal's structure and ground state.", "r²SCAN can choose the wrong magnetic order, or give one to a crystal that really has none."], "caution": "Some of these results are doubtful; see the notes after them.", "structure": {"cell": {"a": 8.33, "c": 12.57}, "sites": [["Cs", "4a", 0, 0, 0.25], ["Cs", "8h", 0.1806, 0.6806, 0], ["Mn", "4b", 0, 0.5, 0.25], ["H", "4c", 0, 0, 0], ["H", "16l", 0.1202, 0.6202, 0.3346]], "relaxed_in": "r²SCAN", "starting_structure": "a calculated one from the Materials Project"}, "values": {"lines_allowed_by_symmetry": 15, "strongest_line_cm-1": null, "strongest_line_percent_of_area": null, "strongest_line_efficiency_1e-9_per_cm_per_sr": null, "total_efficiency_1e-9_per_cm_per_sr": null, "lines": [{"frequency_cm-1": 25, "symmetry": "Eg", "area_percent_of_strongest": null, "kinetic_energy_and_motion": "Cs 94%"}, {"frequency_cm-1": 43, "symmetry": "Eg", "area_percent_of_strongest": null, "kinetic_energy_and_motion": "Cs 87%"}, {"frequency_cm-1": 51, "symmetry": "B1g", "area_percent_of_strongest": null, "kinetic_energy_and_motion": "Cs 100%"}, {"frequency_cm-1": 53, "symmetry": "A1g", "area_percent_of_strongest": null, "kinetic_energy_and_motion": "Cs 100%"}, {"frequency_cm-1": 57, "symmetry": "B2g", "area_percent_of_strongest": null, "kinetic_energy_and_motion": "Cs 85%"}, {"frequency_cm-1": 91, "symmetry": "Eg", "area_percent_of_strongest": null, "kinetic_energy_and_motion": "Mn 77%, Cs 18%; shifts MnH₄ groups"}, {"frequency_cm-1": 111, "symmetry": "B2g", "area_percent_of_strongest": null, "kinetic_energy_and_motion": "Mn 81%, Cs 15%; shifts MnH₄ groups"}, {"frequency_cm-1": 302, "symmetry": "Eg", "area_percent_of_strongest": null, "kinetic_energy_and_motion": "H 99%; turns MnH₄ groups"}, {"frequency_cm-1": 510, "symmetry": "Eg", "area_percent_of_strongest": null, "kinetic_energy_and_motion": "H 97%; bends MnH₄ groups"}, {"frequency_cm-1": 526, "symmetry": "B1g", "area_percent_of_strongest": null, "kinetic_energy_and_motion": "H 100%; bends MnH₄ groups"}, {"frequency_cm-1": 539, "symmetry": "B2g", "area_percent_of_strongest": null, "kinetic_energy_and_motion": "H 97%; bends MnH₄ groups"}, {"frequency_cm-1": 594, "symmetry": "A1g", "area_percent_of_strongest": null, "kinetic_energy_and_motion": "H 100%; bends MnH₄ groups"}, {"frequency_cm-1": 1321, "symmetry": "Eg", "area_percent_of_strongest": null, "kinetic_energy_and_motion": "H 98%; stretches Mn–H antisymmetrically"}, {"frequency_cm-1": 1323, "symmetry": "B2g", "area_percent_of_strongest": null, "kinetic_energy_and_motion": "H 98%; stretches Mn–H antisymmetrically"}, {"frequency_cm-1": 1361, "symmetry": "A1g", "area_percent_of_strongest": null, "kinetic_energy_and_motion": "H 100%; stretches Mn–H symmetrically"}], "optical_modes_by_where_symmetry_allows_them": {"Raman": "3A1g + 2B1g + 4B2g + 6Eg", "infrared": "5A2u + 8Eu", "neither Raman nor infrared": "2A1u + 3A2g + 3B1u + B2u"}, "mean_electronic_permittivity_in_PBEsol": null}, "ground_state": {"method": "r²SCAN", "program": "dft", "energy_above_hull_meV_per_atom": 0, "magnetic_order": "antiferromagnetic"}, "notes_on_the_results": {"notes": ["Its lines under 50 cm⁻¹ aren't counted among the strongest, in the shares or in the efficiencies. They lie close to the laser's own line, and their areas go nearly as the inverse square of an unsure frequency. As calculated, and in percent of the strongest line above 50 cm⁻¹, those areas are 9 at 25 and under 1 at 43 cm⁻¹.", "By the unsettled areas, the line of largest area above 50 cm⁻¹, at 1361 cm⁻¹ and of symmetry A1g, has an efficiency of 125 × 10⁻⁹ per cm and steradian, and 25% of the area of all the lines above 50 cm⁻¹. Together, they have 497 × 10⁻⁹ per cm and steradian.", "The line at 510 cm⁻¹ is 99% as strong as the strongest, so a small error could make them change places.", "In the vibration at 1361 cm⁻¹, with the largest move of an atom taken as 0.1 Å, the first-order changes of length include +0.10 Å for Mn–H (1.77 Å long) and −0.10 to 0.00 Å for Cs–H (3.06 to 3.48 Å long, and changing most at 3.14).", "For the three strongest lines above 50 cm⁻¹ by the unsettled areas, the sites with at least 15% of the kinetic energy are: H2 (100%) in the A1g line at 1361 cm⁻¹; H2 (97%) in the Eg line at 510 cm⁻¹; H2 (97%) in the B2g line at 539 cm⁻¹. An element's sites are numbered in the structure's order.", "With a least direct gap of only 1.60 eV in PBEsol, the Raman strengths are rough, and in our test a gap of 1.2 eV gave ZnO the wrong strongest line. They grow fast as a gap narrows, so any error in the gap shows in them, and a laser of 2.33 eV that is near the real gap, or above it, gives other strengths, by resonance.", "A separate calculation of its harmonic spectrum, by frozen waves, found no imaginary mode at its own wavevectors.", "The remaining notes are on the crystal's structure and ground state.", "Without a U, the gap in r²SCAN of a compound with moments on an open d shell can be several times too narrow."]}, "run_times": {"this_property": ["r²SCAN finite-difference Γ-point phonons with their ground state (36 atoms, 36 k-points, spin-polarised): 12 min on 16 vCPUs (Intel Xeon).", "PBEsol single point (36 atoms, 18 k-points, spin-polarised): 44 s on 4 vCPUs (Intel Xeon).", "PBEsol single point (36 atoms, 75 k-points, spin-polarised): 9 s on 16 vCPUs (Intel Xeon).", "PBEsol DFPT Raman tensors and χ⁽²⁾ with their ground state (36 atoms, 18 k-points, 144-point k-mesh for the field's response in a reduced basis, spin-polarised): 42 min on 16 vCPUs (Intel Xeon).", "PBEsol single point with band energies, 2 runs (36 atoms, 75 k-points, spin-polarised): 17 s (bands at 3 k-points) and 29 s (bands at 15 k-points) on 16 vCPUs (Intel Xeon).", "Together these used 15 vCPU-hours."]}}